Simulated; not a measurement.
{"material": "amorphous Ge₀.₆Al₀.₄O₁.₈ on GaN", "family": "amorphous insulators on GaN and silicon carbide", "design": {"channel": "GaN", "host": "Ge", "guest": "Al", "share": 0.4, "nitrogen": 0}, "what": "one periodic stack of amorphous Ge₀.₆Al₀.₄O₁.₈ and GaN(0001), with two interfaces", "formula": "Al18Ga120Ge27H18N120O90", "method": "Quenched from the melt with the learned potential PET-MAD, and partly relaxed in r²SCAN with the channel's inner planes held. The barriers use this stack's line-up, HSE06 edges for the channel, and dielectric-dependent PBE0 edges for the vibrating glass. The channel is two mirrored halves, whose backs are capped with hydrogen and face each other across a gap.", "check_against_measurements": {"summary": "Barriers for holes were compared with 18 photoemission values from three groups, mostly of simple oxides on GaN. A change of insulator within one group's values was 0.63 eV off, against 1.03 eV for predicting no change, but among the metal oxides alone it was hardly better than predicting no change. Barriers for electrons failed the same check (1.6 eV off, no better than no change), and oxynitrides, the interface's own dipole and the other properties are unchecked.", "properties": {"barrier for holes": {"bar": "missed, with an error in a change of 0.63 eV, where 0.5 was allowed and predicting no change gives 1.03", "least_change_taken_as_resolved": "0.65 eV"}}, "failed": {"barrier for electrons": "an error in a change of 1.63 eV, against a bar of 0.50 and 1.60 for predicting no change"}}, "known_limit": "Against 12 measured cases on GaN and SiC, ten of this method's conduction edges were within about 0.8 eV, as often high as low. MgO's was about 3 eV too low, and that of an oxide of Al and Ti 1.5 eV too high. So a change in the barrier for electrons between insulators was no better than predicting none.", "caveats": ["By our own rule, a cell is partly crystallised if its cations' strongest Bragg peak is over half a perfect crystal's. Glassy ones have 0.15 to 0.4 of it, and some lie between.", "The hybrid's gaps of these glasses can miss those of real films by about 2 eV either way. Silica's is 9.9 eV against a measured 8.9 (Afanas'ev and Stesmans, 2000), and MgO's barriers on GaN are 2.3 eV for holes and 0.1 for electrons, against a measured 1.2 and 2.8 (Supardan and colleagues, 2019)."], "quench_ps": 13.8, "partly_crystallised": false, "strongest_bragg_peak_of_the_cations": 0.217, "barriers_ev": {"electrons": 1.166, "holes": 2.344}, "r2scan_gap_at_one_k_point_ev": 2.162, "largest_force_left_ev_angstrom": 0.116, "structure_from_learned_potential": {"lattice_angstrom": [[9.567, 5.524, 0.0], [-9.567, 5.524, 0.0], [0.0, 0.0, 48.38]], "sites_fractional": [["Ga", 0.9948, 0.496, 0.5791], ["Ga", 0.1689, 0.8286, 0.5814], ["Ga", 0.0012, 0.0032, 0.5802], ["Ga", 0.1667, 0.3352, 0.5813], ["Ga", 0.3339, 0.6671, 0.578], ["Ga", 0.328, 0.1565, 0.5817], ["Ga", 0.506, 0.499, 0.5803], ["Ga", 0.6638, 0.8274, 0.5795], ["Ga", 0.5093, 0.0028, 0.5822], ["Ga", 0.6626, 0.3284, 0.5805], ["Ga", 0.8367, 0.6698, 0.578], ["Ga", 0.8317, 0.1674, 0.5784], ["N", 0.1644, 0.6619, 0.566], ["N", 0.3379, 0.994, 0.568], ["N", 0.1678, 0.1676, 0.5671], ["N", 0.3374, 0.5, 0.5679], ["N", 0.5019, 0.8345, 0.5664], ["N", 0.4927, 0.3254, 0.5674], ["N", 0.6695, 0.6665, 0.5657], ["N", 0.8318, 0.9961, 0.5673], ["N", 0.6664, 0.1643, 0.5656], ["N", 0.8275, 0.4984, 0.5662], ["N", 0.0063, 0.8381, 0.5673], ["N", 0.9996, 0.3327, 0.566], ["Ga", 0.1661, 0.6661, 0.5262], ["Ga", 0.3347, 0.9992, 0.5273], ["Ga", 0.1675, 0.1671, 0.5269], ["Ga", 0.3338, 0.4992, 0.5269], ["Ga", 0.5007, 0.8347, 0.5263], ["Ga", 0.4987, 0.3316, 0.527], ["Ga", 0.6667, 0.6666, 0.5259], ["Ga", 0.8332, 0.9992, 0.5266], ["Ga", 0.6661, 0.166, 0.5261], ["Ga", 0.8321, 0.4991, 0.5262], ["Ga", 0.0018, 0.8346, 0.5266], ["Ga", 0.0003, 0.3334, 0.5262], ["N", 0.0, 0.5, 0.513], ["N", 0.1667, 0.8333, 0.513], ["N", 0.0, 0.0, 0.513], ["N", 0.1667, 0.3333, 0.513], ["N", 0.3333, 0.6667, 0.513], ["N", 0.3333, 0.1667, 0.513], ["N", 0.5, 0.5, 0.513], ["N", 0.6667, 0.8333, 0.513], ["N", 0.5, 0.0, 0.513], ["N", 0.6667, 0.3333, 0.513], ["N", 0.8333, 0.6667, 0.513], ["N", 0.8333, 0.1667, 0.513], ["Ga", 0.0, 0.5, 0.4726], ["Ga", 0.1667, 0.8333, 0.4726], ["Ga", 0.0, 0.0, 0.4726], ["Ga", 0.1667, 0.3333, 0.4726], ["Ga", 0.3333, 0.6667, 0.4726], ["Ga", 0.3333, 0.1667, 0.4726], ["Ga", 0.5, 0.5, 0.4726], ["Ga", 0.6667, 0.8333, 0.4726], ["Ga", 0.5, 0.0, 0.4726], ["Ga", 0.6667, 0.3333, 0.4726], ["Ga", 0.8333, 0.6667, 0.4726], ["Ga", 0.8333, 0.1667, 0.4726], ["N", 0.1667, 0.6667, 0.4593], ["N", 0.3333, 1.0, 0.4593], ["N", 0.1667, 0.1667, 0.4593], ["N", 0.3333, 0.5, 0.4593], ["N", 0.5, 0.8333, 0.4593], ["N", 0.5, 0.3333, 0.4593], ["N", 0.6667, 0.6667, 0.4593], ["N", 0.8333, 1.0, 0.4593], ["N", 0.6667, 0.1667, 0.4593], ["N", 0.8333, 0.5, 0.4593], ["N", 0.0, 0.8333, 0.4593], ["N", 1.0, 0.3333, 0.4593], ["Ga", 0.1667, 0.6667, 0.4189], ["Ga", 0.3333, 1.0, 0.4189], ["Ga", 0.1667, 0.1667, 0.4189], ["Ga", 0.3333, 0.5, 0.4189], ["Ga", 0.5, 0.8333, 0.4189], ["Ga", 0.5, 0.3333, 0.4189], ["Ga", 0.6667, 0.6667, 0.4189], ["Ga", 0.8333, 1.0, 0.4189], ["Ga", 0.6667, 0.1667, 0.4189], ["Ga", 0.8333, 0.5, 0.4189], ["Ga", 0.0, 0.8333, 0.4189], ["Ga", 1.0, 0.3333, 0.4189], ["N", 0.0, 0.5, 0.4057], ["N", 0.1667, 0.8333, 0.4057], ["N", 0.0, 0.0, 0.4057], ["N", 0.1667, 0.3333, 0.4057], ["N", 0.3333, 0.6667, 0.4057], ["N", 0.3333, 0.1667, 0.4057], ["N", 0.5, 0.5, 0.4057], ["N", 0.6667, 0.8333, 0.4057], ["N", 0.5, 0.0, 0.4057], ["N", 0.6667, 0.3333, 0.4057], ["N", 0.8333, 0.6667, 0.4057], ["N", 0.8333, 0.1667, 0.4057], ["Ga", 0.0, 0.5, 0.3652], ["Ga", 0.1667, 0.8333, 0.3652], ["Ga", 0.0, 0.0, 0.3652], ["Ga", 0.1667, 0.3333, 0.3652], ["Ga", 0.3333, 0.6667, 0.3652], ["Ga", 0.3333, 0.1667, 0.3652], ["Ga", 0.5, 0.5, 0.3652], ["Ga", 0.6667, 0.8333, 0.3652], ["Ga", 0.5, 0.0, 0.3652], ["Ga", 0.6667, 0.3333, 0.3652], ["Ga", 0.8333, 0.6667, 0.3652], ["Ga", 0.8333, 0.1667, 0.3652], ["N", 0.1667, 0.6667, 0.352], ["N", 0.3333, 1.0, 0.352], ["N", 0.1667, 0.1667, 0.352], ["N", 0.3333, 0.5, 0.352], ["N", 0.5, 0.8333, 0.352], ["N", 0.5, 0.3333, 0.352], ["N", 0.6667, 0.6667, 0.352], ["N", 0.8333, 1.0, 0.352], ["N", 0.6667, 0.1667, 0.352], ["N", 0.8333, 0.5, 0.352], ["N", 0.0, 0.8333, 0.352], ["N", 1.0, 0.3333, 0.352], ["H", 0.3333, 1.0, 0.3309], ["H", 0.1667, 0.1667, 0.3309], ["H", 0.3333, 0.5, 0.3309], ["H", 0.5, 0.8333, 0.3309], ["H", 0.6667, 0.6667, 0.3309], ["H", 0.6667, 0.1667, 0.3309], ["H", 0.8333, 0.5, 0.3309], ["H", 0.0, 0.8333, 0.3309], ["H", 1.0, 0.3333, 0.3309], ["Ga", 0.0007, 0.5033, 0.9992], ["Ga", 0.1679, 0.8379, 0.0003], ["Ga", 0.0045, 0.0081, 0.001], ["Ga", 0.176, 0.3378, 0.9977], ["Ga", 0.3409, 0.6747, 0.0001], ["Ga", 0.3385, 0.1707, 0.9999], ["Ga", 0.5064, 0.5058, 0.0014], ["Ga", 0.6715, 0.8385, 0.0022], ["Ga", 0.5006, 0.0047, 0.0019], ["Ga", 0.6726, 0.3337, 0.9977], ["Ga", 0.8338, 0.6717, 0.0012], ["Ga", 0.8321, 0.1667, 0.0002], ["N", 0.1682, 0.6685, 0.0124], ["N", 0.3309, 0.0017, 0.0141], ["N", 0.1726, 0.1731, 0.0136], ["N", 0.3387, 0.5065, 0.0133], ["N", 0.5065, 0.8409, 0.0143], ["N", 0.5103, 0.3388, 0.0128], ["N", 0.6695, 0.671, 0.0144], ["N", 0.8359, 0.0051, 0.0146], ["N", 0.6711, 0.1726, 0.0139], ["N", 0.8337, 0.5021, 0.0126], ["N", 0.0002, 0.8378, 0.0136], ["N", 0.0041, 0.3361, 0.0104], ["Ga", 0.1669, 0.6669, 0.0532], ["Ga", 0.3324, 0.0002, 0.0539], ["Ga", 0.168, 0.168, 0.0534], ["Ga", 0.3337, 0.5006, 0.0534], ["Ga", 0.5008, 0.8343, 0.0542], ["Ga", 0.502, 0.3336, 0.0533], ["Ga", 0.6669, 0.6669, 0.0544], ["Ga", 0.8339, 0.0009, 0.0542], ["Ga", 0.6677, 0.1681, 0.0538], ["Ga", 0.8326, 0.4993, 0.0532], ["Ga", 0.0001, 0.8342, 0.0538], ["Ga", 0.0014, 0.3338, 0.0525], ["N", 0.0, 0.5, 0.0669], ["N", 0.1667, 0.8333, 0.0669], ["N", 0.0, 0.0, 0.0669], ["N", 0.1667, 0.3333, 0.0669], ["N", 0.3333, 0.6667, 0.0669], ["N", 0.3333, 0.1667, 0.0669], ["N", 0.5, 0.5, 0.0669], ["N", 0.6667, 0.8333, 0.0669], ["N", 0.5, 0.0, 0.0669], ["N", 0.6667, 0.3333, 0.0669], ["N", 0.8333, 0.6667, 0.0669], ["N", 0.8333, 0.1667, 0.0669], ["Ga", 0.0, 0.5, 0.1074], ["Ga", 0.1667, 0.8333, 0.1074], ["Ga", 0.0, 0.0, 0.1074], ["Ga", 0.1667, 0.3333, 0.1074], ["Ga", 0.3333, 0.6667, 0.1074], ["Ga", 0.3333, 0.1667, 0.1074], ["Ga", 0.5, 0.5, 0.1074], ["Ga", 0.6667, 0.8333, 0.1074], ["Ga", 0.5, 0.0, 0.1074], ["Ga", 0.6667, 0.3333, 0.1074], ["Ga", 0.8333, 0.6667, 0.1074], ["Ga", 0.8333, 0.1667, 0.1074], ["N", 0.1667, 0.6667, 0.1206], ["N", 0.3333, 1.0, 0.1206], ["N", 0.1667, 0.1667, 0.1206], ["N", 0.3333, 0.5, 0.1206], ["N", 0.5, 0.8333, 0.1206], ["N", 0.5, 0.3333, 0.1206], ["N", 0.6667, 0.6667, 0.1206], ["N", 0.8333, 1.0, 0.1206], ["N", 0.6667, 0.1667, 0.1206], ["N", 0.8333, 0.5, 0.1206], ["N", 0.0, 0.8333, 0.1206], ["N", 1.0, 0.3333, 0.1206], ["Ga", 0.1667, 0.6667, 0.161], ["Ga", 0.3333, 1.0, 0.161], ["Ga", 0.1667, 0.1667, 0.161], ["Ga", 0.3333, 0.5, 0.161], ["Ga", 0.5, 0.8333, 0.161], ["Ga", 0.5, 0.3333, 0.161], ["Ga", 0.6667, 0.6667, 0.161], ["Ga", 0.8333, 1.0, 0.161], ["Ga", 0.6667, 0.1667, 0.161], ["Ga", 0.8333, 0.5, 0.161], ["Ga", 0.0, 0.8333, 0.161], ["Ga", 1.0, 0.3333, 0.161], ["N", 0.0, 0.5, 0.1743], ["N", 0.1667, 0.8333, 0.1743], ["N", 0.0, 0.0, 0.1743], ["N", 0.1667, 0.3333, 0.1743], ["N", 0.3333, 0.6667, 0.1743], ["N", 0.3333, 0.1667, 0.1743], ["N", 0.5, 0.5, 0.1743], ["N", 0.6667, 0.8333, 0.1743], ["N", 0.5, 0.0, 0.1743], ["N", 0.6667, 0.3333, 0.1743], ["N", 0.8333, 0.6667, 0.1743], ["N", 0.8333, 0.1667, 0.1743], ["Ga", 0.0, 0.5, 0.2147], ["Ga", 0.1667, 0.8333, 0.2147], ["Ga", 0.0, 0.0, 0.2147], ["Ga", 0.1667, 0.3333, 0.2147], ["Ga", 0.3333, 0.6667, 0.2147], ["Ga", 0.3333, 0.1667, 0.2147], ["Ga", 0.5, 0.5, 0.2147], ["Ga", 0.6667, 0.8333, 0.2147], ["Ga", 0.5, 0.0, 0.2147], ["Ga", 0.6667, 0.3333, 0.2147], ["Ga", 0.8333, 0.6667, 0.2147], ["Ga", 0.8333, 0.1667, 0.2147], ["N", 0.1667, 0.6667, 0.228], ["N", 0.3333, 1.0, 0.228], ["N", 0.1667, 0.1667, 0.228], ["N", 0.3333, 0.5, 0.228], ["N", 0.5, 0.8333, 0.228], ["N", 0.5, 0.3333, 0.228], ["N", 0.6667, 0.6667, 0.228], ["N", 0.8333, 1.0, 0.228], ["N", 0.6667, 0.1667, 0.228], ["N", 0.8333, 0.5, 0.228], ["N", 0.0, 0.8333, 0.228], ["N", 1.0, 0.3333, 0.228], ["H", 0.3333, 1.0, 0.249], ["H", 0.1667, 0.1667, 0.249], ["H", 0.3333, 0.5, 0.249], ["H", 0.5, 0.8333, 0.249], ["H", 0.6667, 0.6667, 0.249], ["H", 0.6667, 0.1667, 0.249], ["H", 0.8333, 0.5, 0.249], ["H", 0.0, 0.8333, 0.249], ["H", 1.0, 0.3333, 0.249], ["O", 0.1475, 0.8263, 0.762], ["O", 0.1391, 0.8355, 0.9626], ["O", 0.3554, 0.0768, 0.7421], ["O", 0.456, 0.629, 0.7707], ["O", 0.7754, 0.521, 0.6514], ["O", 0.4128, 0.3609, 0.9154], ["O", 0.839, 0.9895, 0.9142], ["Al", 0.2227, 0.7065, 0.6407], ["Ge", 0.1803, 0.7639, 0.7927], ["O", 0.5848, 0.4826, 0.8715], ["Ge", 0.9965, 0.6504, 0.8518], ["O", 0.0133, 0.6595, 0.8132], ["Al", 0.7033, 0.8391, 0.8992], ["O", 0.0546, 0.8843, 0.6611], ["O", 0.5076, 0.3453, 0.6615], ["O", 0.7798, 0.1283, 0.7122], ["Al", 0.3126, 0.5684, 0.7932], ["O", 0.4743, 0.3259, 0.7676], ["O", 0.9963, 0.1004, 0.7322], ["Ge", 0.7561, 0.2687, 0.7023], ["Ge", 0.8642, 0.6959, 0.7456], ["Al", 0.721, 0.1008, 0.6454], ["Ge", 0.0708, 0.4278, 0.7138], ["Ge", 0.8886, 0.4977, 0.7934], ["O", 0.3438, 0.7016, 0.6161], ["O", 0.1683, 0.7472, 0.863], ["O", 0.6928, 0.8755, 0.865], ["Ge", 0.9551, 0.6183, 0.636], ["O", 0.7163, 0.451, 0.91], ["O", 0.2712, 0.5324, 0.8282], ["O", 0.6357, 0.2691, 0.6154], ["O", 0.0254, 0.3764, 0.7474], ["O", 0.3609, 0.859, 0.716], ["O", 0.7252, 0.4513, 0.8055], ["Al", 0.5664, 0.3078, 0.7986], ["Ge", 0.4471, 0.7991, 0.9332], ["Al", 0.6615, 0.6748, 0.9435], ["Ge", 0.3152, 0.2853, 0.7859], ["Al", 0.4609, 0.9859, 0.8173], ["O", 0.0133, 0.2877, 0.8554], ["O", 0.9033, 0.7118, 0.7113], ["O", 0.782, 0.1192, 0.9622], ["O", 0.6387, 0.9262, 0.6626], ["Al", 0.6461, 0.3374, 0.6472], ["O", 0.2817, 0.9056, 0.8124], ["Ge", 0.5108, 0.8202, 0.6349], ["Ge", 0.9331, 0.1305, 0.6992], ["O", 0.8957, 0.3305, 0.911], ["Al", 0.0215, 0.3074, 0.7787], ["O", 0.7123, 0.8351, 0.9642], ["O", 0.7318, 0.1908, 0.8662], ["O", 0.1434, 0.3308, 0.6182], ["O", 0.5606, 0.499, 0.6162], ["Ge", 0.897, 0.3216, 0.8734], ["Ge", 0.5897, 0.7261, 0.7485], ["Al", 0.9979, 0.1917, 0.6319], ["O", 0.6957, 0.2266, 0.6666], ["O", 0.998, 0.049, 0.9647], ["O", 0.3777, 0.7255, 0.9644], ["O", 0.7163, 0.3142, 0.9568], ["Ge", 0.9958, 0.6969, 0.9487], ["O", 0.5484, 0.7253, 0.9213], ["O", 0.2167, 0.6409, 0.7813], ["O", 0.9613, 0.4896, 0.616], ["Ge", 0.365, 0.3577, 0.9487], ["O", 0.9049, 0.4745, 0.8603], ["Ge", 0.3143, 0.9792, 0.7103], ["O", 0.374, 0.7541, 0.6635], ["O", 0.4861, 0.0486, 0.9667], ["O", 0.9528, 0.8812, 0.7611], ["Ge", 0.3591, 0.2357, 0.6787], ["O", 0.2793, 0.3271, 0.8615], ["Al", 0.4758, 0.2602, 0.734], ["O", 0.9751, 0.5279, 0.961], ["O", 0.232, 0.5722, 0.7101], ["Ge", 0.158, 0.9847, 0.7543], ["Ge", 0.8852, 0.0076, 0.7595], ["Al", 0.538, 0.3319, 0.9004], ["O", 0.8585, 0.7046, 0.6174], ["O", 0.5592, 0.1794, 0.9118], ["O", 0.1896, 0.111, 0.7796], ["O", 0.4194, 0.7135, 0.8692], ["O", 0.5275, 0.5218, 0.9623], ["O", 0.9159, 0.4237, 0.7012], ["Ge", 0.5436, 0.8536, 0.8499], ["Ge", 0.6909, 0.6231, 0.6367], ["O", 0.3003, 0.7718, 0.9141], ["Ge", 0.1427, 0.0295, 0.6395], ["O", 0.0084, 0.0372, 0.6197], ["O", 0.8625, 0.9325, 0.6943], ["O", 0.686, 0.6387, 0.7489], ["O", 0.1381, 0.7748, 0.6184], ["Al", 0.3718, 0.7248, 0.7004], ["O", 0.4748, 0.2264, 0.8687], ["O", 0.904, 0.5778, 0.761], ["O", 0.8829, 0.7027, 0.8622], ["O", 0.2805, 0.0758, 0.6172], ["O", 0.4826, 0.9798, 0.8556], ["O", 0.7043, 0.9006, 0.7579], ["O", 0.6262, 0.7751, 0.6173], ["O", 0.3708, 0.0763, 0.6806], ["O", 0.9639, 0.6233, 0.9161], ["Al", 0.7522, 0.5941, 0.8856], ["O", 0.1927, 0.1702, 0.6635], ["O", 0.1383, 0.9585, 0.7163], ["O", 0.8368, 0.1591, 0.6162], ["O", 0.2266, 0.375, 0.961], ["O", 0.9489, 0.3852, 0.7995], ["O", 0.3641, 0.2153, 0.9637], ["O", 0.586, 0.9697, 0.925], ["O", 0.7483, 0.7098, 0.9103], ["Al", 0.44, 0.3524, 0.8531], ["O", 0.0758, 0.6384, 0.6621], ["Ge", 0.8415, 0.0057, 0.9489], ["Al", 0.9845, 0.8686, 0.6938], ["Al", 0.6835, 0.8278, 0.685], ["Ge", 0.616, 0.1273, 0.9424], ["O", 0.6647, 0.6853, 0.6671], ["O", 0.2222, 0.3751, 0.7842], ["Al", 0.5625, 0.1325, 0.8755], ["Ge", 0.8499, 0.4372, 0.9293], ["O", 0.6305, 0.2773, 0.7222], ["O", 0.5514, 0.9872, 0.6208], ["O", 0.3729, 0.2956, 0.7123], ["O", 0.5176, 0.8596, 0.8148], ["O", 0.5448, 0.1481, 0.8034], ["O", 0.4264, 0.325, 0.8161], ["O", 0.5458, 0.75, 0.7124], ["O", 0.8952, 0.1396, 0.6624], ["Ge", 0.2617, 0.687, 0.8823], ["O", 0.0843, 0.2969, 0.6959], ["Ge", 0.1928, 0.416, 0.8557], ["O", 0.1728, 0.5059, 0.8846], ["O", 0.8297, 0.673, 0.9618], ["O", 0.9339, 0.1279, 0.7855]]}, "structure_after_r2scan": {"lattice_angstrom": [[9.567, 5.524, 0.0], [-9.567, 5.524, 0.0], [0.0, 0.0, 48.38]], "sites_fractional": [["Ga", 0.9922, 0.4938, 0.5788], ["Ga", 0.1664, 0.8264, 0.581], ["Ga", 0.999, 0.0017, 0.5799], ["Ga", 0.1644, 0.3335, 0.5813], ["Ga", 0.3312, 0.6655, 0.5778], ["Ga", 0.3254, 0.154, 0.5816], ["Ga", 0.5036, 0.4966, 0.5799], ["Ga", 0.6614, 0.8256, 0.5793], ["Ga", 0.5068, 0.0009, 0.5817], ["Ga", 0.6604, 0.3263, 0.5802], ["Ga", 0.8344, 0.6681, 0.5776], ["Ga", 0.8291, 0.1654, 0.5782], ["N", 0.1619, 0.6598, 0.5659], ["N", 0.3354, 0.9922, 0.5679], ["N", 0.1661, 0.1661, 0.5671], ["N", 0.3353, 0.4985, 0.5679], ["N", 0.4998, 0.8326, 0.5663], ["N", 0.4906, 0.3231, 0.5673], ["N", 0.6672, 0.6647, 0.5656], ["N", 0.8295, 0.9944, 0.5672], ["N", 0.6644, 0.1627, 0.5655], ["N", 0.8252, 0.4969, 0.5662], ["N", 0.0041, 0.8366, 0.5672], ["N", 0.9975, 0.3307, 0.5659], ["Ga", 0.1659, 0.666, 0.526], ["Ga", 0.3346, 0.9991, 0.5272], ["Ga", 0.1675, 0.1672, 0.5268], ["Ga", 0.3336, 0.4992, 0.5268], ["Ga", 0.5005, 0.8346, 0.5262], ["Ga", 0.4985, 0.3314, 0.527], ["Ga", 0.6667, 0.6665, 0.5257], ["Ga", 0.8331, 0.9991, 0.5265], ["Ga", 0.6659, 0.1658, 0.526], ["Ga", 0.8319, 0.499, 0.5261], ["Ga", 0.0016, 0.8346, 0.5264], ["Ga", 0.0002, 0.3334, 0.5261], ["N", 0.0, 0.5, 0.513], ["N", 0.1667, 0.8333, 0.513], ["N", 0.0, 0.0, 0.513], ["N", 0.1667, 0.3333, 0.513], ["N", 0.3333, 0.6667, 0.513], ["N", 0.3333, 0.1667, 0.513], ["N", 0.5, 0.5, 0.513], ["N", 0.6667, 0.8333, 0.513], ["N", 0.5, 0.0, 0.513], ["N", 0.6667, 0.3333, 0.513], ["N", 0.8333, 0.6667, 0.513], ["N", 0.8333, 0.1667, 0.513], ["Ga", 0.0, 0.5, 0.4726], ["Ga", 0.1667, 0.8333, 0.4726], ["Ga", 0.0, 0.0, 0.4726], ["Ga", 0.1667, 0.3333, 0.4726], ["Ga", 0.3333, 0.6667, 0.4726], ["Ga", 0.3333, 0.1667, 0.4726], ["Ga", 0.5, 0.5, 0.4726], ["Ga", 0.6667, 0.8333, 0.4726], ["Ga", 0.5, 0.0, 0.4726], ["Ga", 0.6667, 0.3333, 0.4726], ["Ga", 0.8333, 0.6667, 0.4726], ["Ga", 0.8333, 0.1667, 0.4726], ["N", 0.1667, 0.6667, 0.4593], ["N", 0.3333, 1.0, 0.4593], ["N", 0.1667, 0.1667, 0.4593], ["N", 0.3333, 0.5, 0.4593], ["N", 0.5, 0.8333, 0.4593], ["N", 0.5, 0.3333, 0.4593], ["N", 0.6667, 0.6667, 0.4593], ["N", 0.8333, 1.0, 0.4593], ["N", 0.6667, 0.1667, 0.4593], ["N", 0.8333, 0.5, 0.4593], ["N", 0.0, 0.8333, 0.4593], ["N", 1.0, 0.3333, 0.4593], ["Ga", 0.1667, 0.6667, 0.4189], ["Ga", 0.3333, 1.0, 0.4189], ["Ga", 0.1667, 0.1667, 0.4189], ["Ga", 0.3333, 0.5, 0.4189], ["Ga", 0.5, 0.8333, 0.4189], ["Ga", 0.5, 0.3333, 0.4189], ["Ga", 0.6667, 0.6667, 0.4189], ["Ga", 0.8333, 1.0, 0.4189], ["Ga", 0.6667, 0.1667, 0.4189], ["Ga", 0.8333, 0.5, 0.4189], ["Ga", 0.0, 0.8333, 0.4189], ["Ga", 1.0, 0.3333, 0.4189], ["N", 0.0, 0.5, 0.4057], ["N", 0.1667, 0.8333, 0.4057], ["N", 0.0, 0.0, 0.4057], ["N", 0.1667, 0.3333, 0.4057], ["N", 0.3333, 0.6667, 0.4057], ["N", 0.3333, 0.1667, 0.4057], ["N", 0.5, 0.5, 0.4057], ["N", 0.6667, 0.8333, 0.4057], ["N", 0.5, 0.0, 0.4057], ["N", 0.6667, 0.3333, 0.4057], ["N", 0.8333, 0.6667, 0.4057], ["N", 0.8333, 0.1667, 0.4057], ["Ga", 0.0, 0.5, 0.3652], ["Ga", 0.1667, 0.8333, 0.3652], ["Ga", 0.0, 0.0, 0.3652], ["Ga", 0.1667, 0.3333, 0.3652], ["Ga", 0.3333, 0.6667, 0.3652], ["Ga", 0.3333, 0.1667, 0.3652], ["Ga", 0.5, 0.5, 0.3652], ["Ga", 0.6667, 0.8333, 0.3652], ["Ga", 0.5, 0.0, 0.3652], ["Ga", 0.6667, 0.3333, 0.3652], ["Ga", 0.8333, 0.6667, 0.3652], ["Ga", 0.8333, 0.1667, 0.3652], ["N", 0.1667, 0.6667, 0.352], ["N", 0.3333, 1.0, 0.352], ["N", 0.1667, 0.1667, 0.352], ["N", 0.3333, 0.5, 0.352], ["N", 0.5, 0.8333, 0.352], ["N", 0.5, 0.3333, 0.352], ["N", 0.6667, 0.6667, 0.352], ["N", 0.8333, 1.0, 0.352], ["N", 0.6667, 0.1667, 0.352], ["N", 0.8333, 0.5, 0.352], ["N", 0.0, 0.8333, 0.352], ["N", 1.0, 0.3333, 0.352], ["H", 0.3333, 1.0, 0.3309], ["H", 0.1667, 0.1667, 0.3309], ["H", 0.3333, 0.5, 0.3309], ["H", 0.5, 0.8333, 0.3309], ["H", 0.6667, 0.6667, 0.3309], ["H", 0.6667, 0.1667, 0.3309], ["H", 0.8333, 0.5, 0.3309], ["H", 0.0, 0.8333, 0.3309], ["H", 1.0, 0.3333, 0.3309], ["Ga", 0.9997, 0.5025, 0.999], ["Ga", 0.1668, 0.8372, 0.9999], ["Ga", 0.004, 0.0077, 0.0006], ["Ga", 0.1748, 0.3371, 0.9975], ["Ga", 0.3402, 0.6738, 0.0], ["Ga", 0.3377, 0.1698, 0.9995], ["Ga", 0.5054, 0.5047, 0.0013], ["Ga", 0.6709, 0.8374, 0.002], ["Ga", 0.4991, 0.0034, 0.0018], ["Ga", 0.6715, 0.3329, 0.9976], ["Ga", 0.833, 0.6706, 0.0009], ["Ga", 0.8302, 0.1651, 0.9998], ["N", 0.1677, 0.6681, 0.0122], ["N", 0.3298, 0.0009, 0.0138], ["N", 0.1721, 0.1725, 0.0134], ["N", 0.338, 0.5057, 0.0132], ["N", 0.5061, 0.8402, 0.0141], ["N", 0.5091, 0.338, 0.0128], ["N", 0.6689, 0.67, 0.0142], ["N", 0.8354, 0.0043, 0.0144], ["N", 0.67, 0.1717, 0.0137], ["N", 0.833, 0.5014, 0.0125], ["N", 0.9994, 0.8372, 0.0133], ["N", 0.0024, 0.3348, 0.0102], ["Ga", 0.1669, 0.6669, 0.0531], ["Ga", 0.3323, 0.0003, 0.0538], ["Ga", 0.1678, 0.168, 0.0533], ["Ga", 0.3336, 0.5006, 0.0534], ["Ga", 0.5008, 0.8343, 0.0541], ["Ga", 0.502, 0.3337, 0.0532], ["Ga", 0.6669, 0.6669, 0.0543], ["Ga", 0.8339, 0.0009, 0.0541], ["Ga", 0.6675, 0.1681, 0.0537], ["Ga", 0.8324, 0.4992, 0.0532], ["Ga", 0.0001, 0.8343, 0.0536], ["Ga", 0.0012, 0.3336, 0.0525], ["N", 0.0, 0.5, 0.0669], ["N", 0.1667, 0.8333, 0.0669], ["N", 0.0, 0.0, 0.0669], ["N", 0.1667, 0.3333, 0.0669], ["N", 0.3333, 0.6667, 0.0669], ["N", 0.3333, 0.1667, 0.0669], ["N", 0.5, 0.5, 0.0669], ["N", 0.6667, 0.8333, 0.0669], ["N", 0.5, 0.0, 0.0669], ["N", 0.6667, 0.3333, 0.0669], ["N", 0.8333, 0.6667, 0.0669], ["N", 0.8333, 0.1667, 0.0669], ["Ga", 0.0, 0.5, 0.1074], ["Ga", 0.1667, 0.8333, 0.1074], ["Ga", 0.0, 0.0, 0.1074], ["Ga", 0.1667, 0.3333, 0.1074], ["Ga", 0.3333, 0.6667, 0.1074], ["Ga", 0.3333, 0.1667, 0.1074], ["Ga", 0.5, 0.5, 0.1074], ["Ga", 0.6667, 0.8333, 0.1074], ["Ga", 0.5, 0.0, 0.1074], ["Ga", 0.6667, 0.3333, 0.1074], ["Ga", 0.8333, 0.6667, 0.1074], ["Ga", 0.8333, 0.1667, 0.1074], ["N", 0.1667, 0.6667, 0.1206], ["N", 0.3333, 1.0, 0.1206], ["N", 0.1667, 0.1667, 0.1206], ["N", 0.3333, 0.5, 0.1206], ["N", 0.5, 0.8333, 0.1206], ["N", 0.5, 0.3333, 0.1206], ["N", 0.6667, 0.6667, 0.1206], ["N", 0.8333, 1.0, 0.1206], ["N", 0.6667, 0.1667, 0.1206], ["N", 0.8333, 0.5, 0.1206], ["N", 0.0, 0.8333, 0.1206], ["N", 1.0, 0.3333, 0.1206], ["Ga", 0.1667, 0.6667, 0.161], ["Ga", 0.3333, 1.0, 0.161], ["Ga", 0.1667, 0.1667, 0.161], ["Ga", 0.3333, 0.5, 0.161], ["Ga", 0.5, 0.8333, 0.161], ["Ga", 0.5, 0.3333, 0.161], ["Ga", 0.6667, 0.6667, 0.161], ["Ga", 0.8333, 1.0, 0.161], ["Ga", 0.6667, 0.1667, 0.161], ["Ga", 0.8333, 0.5, 0.161], ["Ga", 0.0, 0.8333, 0.161], ["Ga", 1.0, 0.3333, 0.161], ["N", 0.0, 0.5, 0.1743], ["N", 0.1667, 0.8333, 0.1743], ["N", 0.0, 0.0, 0.1743], ["N", 0.1667, 0.3333, 0.1743], ["N", 0.3333, 0.6667, 0.1743], ["N", 0.3333, 0.1667, 0.1743], ["N", 0.5, 0.5, 0.1743], ["N", 0.6667, 0.8333, 0.1743], ["N", 0.5, 0.0, 0.1743], ["N", 0.6667, 0.3333, 0.1743], ["N", 0.8333, 0.6667, 0.1743], ["N", 0.8333, 0.1667, 0.1743], ["Ga", 0.0, 0.5, 0.2147], ["Ga", 0.1667, 0.8333, 0.2147], ["Ga", 0.0, 0.0, 0.2147], ["Ga", 0.1667, 0.3333, 0.2147], ["Ga", 0.3333, 0.6667, 0.2147], ["Ga", 0.3333, 0.1667, 0.2147], ["Ga", 0.5, 0.5, 0.2147], ["Ga", 0.6667, 0.8333, 0.2147], ["Ga", 0.5, 0.0, 0.2147], ["Ga", 0.6667, 0.3333, 0.2147], ["Ga", 0.8333, 0.6667, 0.2147], ["Ga", 0.8333, 0.1667, 0.2147], ["N", 0.1667, 0.6667, 0.228], ["N", 0.3333, 1.0, 0.228], ["N", 0.1667, 0.1667, 0.228], ["N", 0.3333, 0.5, 0.228], ["N", 0.5, 0.8333, 0.228], ["N", 0.5, 0.3333, 0.228], ["N", 0.6667, 0.6667, 0.228], ["N", 0.8333, 1.0, 0.228], ["N", 0.6667, 0.1667, 0.228], ["N", 0.8333, 0.5, 0.228], ["N", 0.0, 0.8333, 0.228], ["N", 1.0, 0.3333, 0.228], ["H", 0.3333, 1.0, 0.249], ["H", 0.1667, 0.1667, 0.249], ["H", 0.3333, 0.5, 0.249], ["H", 0.5, 0.8333, 0.249], ["H", 0.6667, 0.6667, 0.249], ["H", 0.6667, 0.1667, 0.249], ["H", 0.8333, 0.5, 0.249], ["H", 0.0, 0.8333, 0.249], ["H", 1.0, 0.3333, 0.249], ["O", 0.1407, 0.8213, 0.7623], ["O", 0.1368, 0.833, 0.962], ["O", 0.3481, 0.0713, 0.742], ["O", 0.4482, 0.6241, 0.7707], ["O", 0.7703, 0.5177, 0.651], ["O", 0.4085, 0.3581, 0.9151], ["O", 0.8357, 0.9863, 0.9138], ["Al", 0.2183, 0.7036, 0.6405], ["Ge", 0.1736, 0.7595, 0.793], ["O", 0.5782, 0.4773, 0.8712], ["Ge", 0.9895, 0.6448, 0.8519], ["O", 0.0059, 0.6545, 0.8134], ["Al", 0.7001, 0.8357, 0.8989], ["O", 0.0478, 0.8798, 0.6609], ["O", 0.5012, 0.3412, 0.6613], ["O", 0.7722, 0.1226, 0.7118], ["Al", 0.3046, 0.5628, 0.7931], ["O", 0.4658, 0.3192, 0.7675], ["O", 0.9885, 0.0947, 0.7321], ["Ge", 0.7494, 0.2639, 0.7023], ["Ge", 0.8565, 0.6913, 0.7456], ["Al", 0.7157, 0.0975, 0.6452], ["Ge", 0.0646, 0.4243, 0.7139], ["Ge", 0.8809, 0.4932, 0.7934], ["O", 0.3395, 0.7, 0.6158], ["O", 0.1621, 0.7411, 0.8627], ["O", 0.6881, 0.87, 0.8645], ["Ge", 0.9509, 0.6151, 0.6358], ["O", 0.711, 0.4466, 0.9097], ["O", 0.2629, 0.5254, 0.8281], ["O", 0.6316, 0.2668, 0.6152], ["O", 0.0193, 0.3732, 0.7475], ["O", 0.3558, 0.8549, 0.7157], ["O", 0.7169, 0.4457, 0.8053], ["Al", 0.5579, 0.3019, 0.7986], ["Ge", 0.4436, 0.7945, 0.9329], ["Al", 0.6584, 0.6721, 0.9433], ["Ge", 0.3073, 0.2793, 0.7861], ["Al", 0.4547, 0.9813, 0.8177], ["O", 0.0052, 0.2815, 0.8552], ["O", 0.8959, 0.7062, 0.7112], ["O", 0.779, 0.1159, 0.9617], ["O", 0.6341, 0.9231, 0.6625], ["Al", 0.6404, 0.334, 0.647], ["O", 0.2756, 0.9012, 0.8126], ["Ge", 0.5059, 0.8174, 0.6349], ["Ge", 0.9266, 0.1259, 0.699], ["O", 0.8903, 0.3272, 0.9109], ["Al", 0.0145, 0.3034, 0.7788], ["O", 0.7094, 0.8328, 0.9638], ["O", 0.7243, 0.1855, 0.8661], ["O", 0.1376, 0.3279, 0.6181], ["O", 0.5563, 0.4967, 0.616], ["Ge", 0.8896, 0.3159, 0.8734], ["Ge", 0.5824, 0.7216, 0.7485], ["Al", 0.9923, 0.1886, 0.6319], ["O", 0.6901, 0.2231, 0.6664], ["O", 0.9963, 0.0458, 0.964], ["O", 0.3757, 0.7207, 0.9641], ["O", 0.711, 0.3107, 0.9564], ["Ge", 0.9926, 0.6939, 0.9485], ["O", 0.5453, 0.7215, 0.9209], ["O", 0.209, 0.6361, 0.7815], ["O", 0.9566, 0.4869, 0.6156], ["Ge", 0.3617, 0.3552, 0.9486], ["O", 0.897, 0.4683, 0.86], ["Ge", 0.3075, 0.974, 0.7102], ["O", 0.3688, 0.7506, 0.6634], ["O", 0.4815, 0.0424, 0.9664], ["O", 0.9459, 0.8765, 0.7608], ["Ge", 0.353, 0.2315, 0.6786], ["O", 0.2719, 0.321, 0.8615], ["Al", 0.4689, 0.2547, 0.7339], ["O", 0.9715, 0.525, 0.9608], ["O", 0.226, 0.5682, 0.7099], ["Ge", 0.1507, 0.9791, 0.7542], ["Ge", 0.8782, 0.0027, 0.7595], ["Al", 0.5327, 0.3273, 0.9004], ["O", 0.8533, 0.7007, 0.6172], ["O", 0.5528, 0.1744, 0.9119], ["O", 0.1815, 0.106, 0.7794], ["O", 0.4134, 0.708, 0.8688], ["O", 0.5251, 0.5191, 0.962], ["O", 0.9093, 0.4191, 0.7012], ["Ge", 0.5382, 0.849, 0.8499], ["Ge", 0.6859, 0.6201, 0.6365], ["O", 0.2962, 0.7665, 0.9139], ["Ge", 0.1368, 0.0255, 0.6394], ["O", 0.0038, 0.0349, 0.6195], ["O", 0.8567, 0.9276, 0.6941], ["O", 0.678, 0.6336, 0.7485], ["O", 0.1345, 0.772, 0.6181], ["Al", 0.3659, 0.7204, 0.7002], ["O", 0.4681, 0.2206, 0.8687], ["O", 0.8951, 0.5724, 0.7611], ["O", 0.8747, 0.6967, 0.8618], ["O", 0.2753, 0.0732, 0.6172], ["O", 0.4764, 0.9743, 0.8559], ["O", 0.6972, 0.8961, 0.7576], ["O", 0.6219, 0.7735, 0.6171], ["O", 0.3638, 0.0714, 0.6804], ["O", 0.9594, 0.6199, 0.9158], ["Al", 0.7453, 0.589, 0.8854], ["O", 0.1865, 0.1659, 0.6634], ["O", 0.1313, 0.9515, 0.7162], ["O", 0.8317, 0.1557, 0.616], ["O", 0.2227, 0.3719, 0.9606], ["O", 0.9414, 0.3812, 0.7995], ["O", 0.3602, 0.2119, 0.9632], ["O", 0.5802, 0.9659, 0.9244], ["O", 0.7437, 0.7058, 0.91], ["Al", 0.4325, 0.346, 0.8533], ["O", 0.0711, 0.6332, 0.6618], ["Ge", 0.8395, 0.003, 0.9486], ["Al", 0.9779, 0.8627, 0.6936], ["Al", 0.6779, 0.8239, 0.6848], ["Ge", 0.6116, 0.1232, 0.9423], ["O", 0.6593, 0.6816, 0.667], ["O", 0.215, 0.3698, 0.784], ["Al", 0.5554, 0.1268, 0.8758], ["Ge", 0.8452, 0.4345, 0.9293], ["O", 0.6236, 0.2718, 0.7222], ["O", 0.5473, 0.984, 0.6204], ["O", 0.3665, 0.2906, 0.7122], ["O", 0.5112, 0.855, 0.8147], ["O", 0.5376, 0.1429, 0.8034], ["O", 0.4182, 0.3182, 0.8163], ["O", 0.5399, 0.7456, 0.7122], ["O", 0.8892, 0.1354, 0.6623], ["Ge", 0.2559, 0.6816, 0.8822], ["O", 0.0776, 0.2932, 0.696], ["Ge", 0.185, 0.4094, 0.8557], ["O", 0.1656, 0.5003, 0.8844], ["O", 0.8266, 0.6708, 0.9614], ["O", 0.9256, 0.1237, 0.7853]]}, "definitions": "The barrier for holes is the channel's valence edge less the insulator's, and that for electrons is the insulator's conduction edge less the channel's. By our own rule, the glass's valence edge passes over one filled level for every 20 anions, which in oxides usually puts it 0.2 to 0.7 eV under the highest, and with nitrogen can put it further. Its conduction edge passes over up to as many empty levels that are spread over fewer than ten atoms.", "run_times": ["r²SCAN and HSE06 on the channel's crystal (4 atoms): 11 s on 16 vCPUs (Intel Xeon).", "melt, quench and vibrations of the glass with PET-MAD, 6 runs (112 atoms): 2,410 to 2,509 s each on 4 vCPUs (AMD EPYC).", "r²SCAN relaxation of the glass in the DFT code, 6 runs (112 atoms): 117 to 485 s each on 16 vCPUs (AMD EPYC, Intel Xeon).", "levels of the glass in the DFT code, once with HSE06 and twice with dielectric-dependent PBE0, 6 runs (112 atoms): 287 to 1,444 s each on 16 vCPUs (AMD EPYC, Intel Xeon).", "melt and quench of the insulator on the channel with PET-MAD, 10 runs (303 atoms): 729 to 2,668 s each on 16 vCPUs (AMD EPYC, Intel Xeon).", "r²SCAN relaxation of the stack in the DFT code, 10 runs (393 atoms): 358 to 1,176 s each on 16 vCPUs (AMD EPYC, Intel Xeon)."]}